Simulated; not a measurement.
{"formula": "Y2MgAu2", "space_group": "P4/mbm", "property": "optical response and colour of a metal", "method": {"name": "r²SCAN", "program": "dft", "known_error": "In our tests on 21 metals, its reflectance near 633 nm missed the measured one by 4 percentage points in the median, but by 19 to 28 in copper, TiN and AuAl₂, and in an earlier test by 38 in VN."}, "notes": ["The spectrum is that of independent particles, without local fields or spin–orbit coupling. The free electrons' damping isn't calculated, but taken as 0.1 eV. The transitions between bands are smeared by 0.1 eV, and their lifetimes, which would smooth peaks and dips, are left out.", "A reflectance is a flat surface's at normal incidence, and the colour is that of its mirror reflection in daylight. They and ε are means over polarisations. The film is free-standing and has that mean ε, and the sunlight is AM1.5G. The sphere is far smaller than the wavelength, and a value for a range is a mean over photon energy.", "r²SCAN puts the filled d bands of Au too high, so any transitions from them begin too low, in a true metal by some tenths of an eV.", "The lowest plasmon is taken as the first energy at which ε₁ rises through zero with an ε₂ under 2, or under 5 if that zero is sharp. The strongest peak of energy loss can lie far higher. Over 8 eV ε₁ often grazes zero, so the plasmon can be many eV wide, and another zero could have counted. Its energy hasn't been tested against measurement."], "values": {"unscreened_plasma_energy_of_free_electrons_eV": 4.2, "least_unscreened_plasma_energy_over_polarisations_eV": 4.09, "polarisation_of_plasmon_and_onset": "none, as they are those of the mean ε", "lowest_plasmon_eV": 12.1, "interband_onset_eV": null, "reflectance_percent": {"450 nm": 53, "550 nm": 52, "633 nm": 58, "650 nm": 62}, "permittivity_at_633_nm": {"ε1": -5.9, "ε2": 9.1}, "interband_ε2": {"0.5 eV": 62, "0.75 eV": 39, "1 eV": 38, "1.25 eV": 26, "1.5 eV": 20, "2 eV": 9.1, "3 eV": 6.8, "5 eV": 6.3}, "plasmonic_quality_−ε1/ε2_at_633_nm": 0.65, "colour_CIELAB": {"L*": 78, "a*": 2, "b*": 0, "C*": 2}, "sunlight_absorbed_by_an_opaque_piece_percent": 36, "daylight_through_a_10_nm_film_percent": 37, "width_of_hyperbolic_range_eV": 0.0, "absorption_of_a_small_sphere_in_water_um2_per_um3": {"400 to 700 nm": 28, "700 to 1350 nm": 5.1}, "mean_interband_ε2_from_800_to_2500_nm": 35}, "structure": {"cell": {"a": 7.898, "c": 3.792}, "sites": [["Y", "4g", 0.1654, 0.6654, 0], ["Mg", "2b", 0, 0, 0.5], ["Au", "4h", 0.366, 0.866, 0.5]], "relaxed_in": "r²SCAN", "starting_structure": "a calculated one, made by putting other elements into a structure from the Materials Project or the Crystallography Open Database and relaxing it with the learned potential PET-OMat"}, "ground_state": {"method": "r²SCAN", "program": "dft", "energy_above_hull_meV_per_atom": 18, "magnetic_order": "none"}, "notes_on_the_results": {"notes": ["The free electrons' plasma energy is 4.20 eV (4.1 across c and 4.4 along c). The mean ε₁ first rises through zero at 4.04 eV, but with an ε₂ of 4.3 that is too damped to count as a plasmon. With such a loss a zero counts only if its width is under a fifth of its energy, and this one's width is 1.76 eV. The lowest zero that is sharp, or has little loss, is the plasmon at 12.10 eV.", "Up to 8 eV, the mean ε₂ of the transitions between bands has a local peak of 6.9 at 4.8 eV. It is already over 1 at 0.3 eV, the lowest energy that is looked at, so no onset is given. A clear window, in which it stays under 1 just above the plasmon, is looked for only where the plasmon lies under 5 eV.", "At 633 nm, by axis, ε is −4.5 + 9.3i across c and −8.8 + 8.8i along c. Depending on the polarisation, it reflects 54% across c and 67% along c, a contrast of 13 points.", "Between 0.5 and 5 eV, a small sphere of it in water absorbs with its most prominent peak at 3.40 eV, where its cross-section for each volume is 67 μm² per μm³ and ε is −1.8 + 4.5i for the polarisation that absorbs most. The sphere's plasmon needs ε₁ near −3.5 and a small ε₂.", "From 4.84 eV to 5.58 eV, ε₁ is negative for one polarisation and positive for another, and that is the widest of several such stretches. But to count as hyperbolic it has to be larger in size than ε₂ in both, and no such range is 0.05 eV wide. Within that stretch it comes nearest at 5.34 eV, where ε is 1.3 + 6.4i across c and −1.1 + 5.1i along c."]}, "run_times": {"this_property": ["r²SCAN single point with independent-particle optics (10 atoms, 252 k-points, 63-point k-mesh for the optics, 161 bands, k·p interpolation between the k-points): 67 s on 4 vCPUs (AMD EPYC)."]}}